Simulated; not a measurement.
{"formula": "Hf2TaFe3", "space_group": "P4/mmm", "property": "relaxed structure and formation energy", "method": {"name": "r²SCAN", "program": "our DFT code", "known_error": "On magnetic metals in our tests, it missed measured formation enthalpies by 0.08 eV per atom and volumes by 2% on average. Its competing phases and elements may have used any of our builds. Put on one zero, their energies agreed within 0.13 meV per atom in nine of ten, but about one magnetic run in fifty ended in another state."}, "notes": ["A learned potential took the relaxation's first steps, and DFT finished it. No distortion of lower symmetry was looked for, except any that an order of spins or orbitals brings, so the crystal may be unstable against one.", "The values with spin–orbit coupling rest on a further run, with no atom moved and the spins started along c. All the others leave it out. In our tests on six compounds, our DFT code and VASP differed by 0.01 eV per atom on average in the coupling's effect on the formation energy.", "The hull is built from a list of measured and predicted phases of these elements, in the same method. Most of those were relaxed by a learned potential and then loosely by DFT, which in a few left the potential's cell as it was.", "In our tests the cohesive energies of 22 transition metals missed by 0.4 eV per atom on average, and a compound carries its elements' errors in proportion.", "The states at the Fermi level are averaged over about 0.1 eV.", "A label such as Fe1 counts that element's sites, in the structure's order.", "The formation energy is relative to hcp Hf, bcc Ta and ferromagnetic bcc Fe.", "Our list of phases has no other structure of this formula, so none was compared.", "r²SCAN puts the magnetic metals Cr, Fe and Co too low in energy beside many of their compounds, so one that has been made can seem unstable, most of all where that element is among its competing phases. In our tests, the formation energies of CoSb, Co₂P, Zr₂Co, HfCo₂, FeGe, FeSi and Cr₃Si lay about 0.1 to 0.2 eV per atom above measured ones, but those of Pt's alloys with Cr or Fe (CrPt₃, FePt, FePt₃ and Fe₃Pt) lay about as far below.", "r²SCAN can give a metal moments that are too large, or that the real one lacks, and can choose the wrong order."], "caution": "Some of these results are doubtful; see the notes after them.", "values": {"formation_energy_eV_per_atom": -0.107, "energy_above_hull_meV_per_atom": 87, "cohesive_energy_eV_per_atom": 5.89, "band_gap_eV": 0.0, "states_at_fermi_level_per_eV_per_atom": 0.48, "unenhanced_sommerfeld_coefficient_mJ_per_K2_per_mol_of_atoms": 1.13, "density_g_per_cm3": 12.95, "volume_Å3_per_atom": 15.08, "magnetic_order": "antiferromagnetic", "kind_of_order_is_decided_in_this_method": true, "net_moment_μB_per_formula_unit": 0.0, "formation_energy_with_spin_orbit_eV_per_atom": -0.12, "band_gap_with_spin_orbit_eV": 0.0, "states_at_fermi_level_with_spin_orbit_per_eV_per_atom": 0.5, "dimensions_of_bonding": 3, "is_polar": false, "nearest_neighbours_Å": {"Ta–Fe": 2.64, "Hf–Fe": 2.7}, "neighbours": {"Hf": "8 Fe (4 at 2.70 and 4 at 2.75 Å), 5 Hf (4 at 3.10 and 1 at 3.16 Å) and 1 Ta at 3.14 Å", "Ta": "8 Fe at 2.64 Å, 4 Ta at 3.10 Å and 2 Hf at 3.14 Å", "Fe1": "8 Hf at 2.70 Å and 4 Fe at 3.10 Å", "Fe2": "4 Ta at 2.64 Å, 4 Hf at 2.75 Å and 5 Fe (1 at 2.95 and 4 at 3.10 Å)"}, "lowest_mixture_of_other_formulas": [{"formula": "HfFe2", "space_group": "Fd-3m", "share_of_atoms": 0.75, "formation_energy_eV_per_atom": -0.256, "structure_is_from": "the Materials Project"}, {"formula": "Ta", "space_group": "P-42_1m", "share_of_atoms": 0.167, "formation_energy_eV_per_atom": -0.01, "lies_below_the_elements_reference": true, "structure_is_from": "the Materials Project"}, {"formula": "Hf", "share_of_atoms": 0.083}], "energy_above_that_mixture_meV_per_atom": 87}, "structure": {"cell": {"a": 3.096, "c": 9.44}, "sites": [["Hf", "2g", 0, 0, 0.3328], ["Ta", "1a", 0, 0, 0], ["Fe", "1d", 0.5, 0.5, 0.5], ["Fe", "2h", 0.5, 0.5, 0.156]], "relaxed_in": "r²SCAN", "before_relaxation": {"source": "a calculated one from the Alexandria database", "space_group": "P4/mmm", "cell": {"a": 3.104, "c": 9.381}, "sites": [["Hf", "2g", 0, 0, 0.332], ["Ta", "1a", 0, 0, 0], ["Fe", "1d", 0.5, 0.5, 0.5], ["Fe", "2h", 0.5, 0.5, 0.1571]]}}, "notes_on_the_results": {"notes": ["The relaxed crystal is itself among the listed phases, one from Alexandria.", "In its magnetic order, a distortion strains the crystal by up to 1.0%, which is averaged out in the structure that is given."]}, "run_times": {"relaxation_and_ground_state": ["The learned potential PET-OMat, first guess at the structure, which DFT may not use (6 atoms): 10 s on 4 vCPUs (Intel Xeon).", "Our DFT code, r²SCAN single point, 6 runs (spin-polarised): from 31 s (6 atoms, 128 k-points) to 44 s (6 atoms, 486 k-points, light settings) on 4 vCPUs (AMD EPYC), summing to 3.8 min.", "Our DFT code, r²SCAN relaxation, 9 runs (spin-polarised): from 11 s (6 atoms, 432 k-points, 6 steps) to 58 s (12 atoms, 512 k-points, 4 steps) on 16 vCPUs (AMD EPYC), summing to 3.8 min.", "Our DFT code, r²SCAN single point, 22 runs: from 9 s (6 atoms, 486 k-points, light settings) to 60 s (12 atoms, 243 k-points, spin-polarised, light settings) on 4 vCPUs (AMD EPYC), summing to 11 min.", "Our DFT code, r²SCAN single point, 6 runs (12 atoms, spin-polarised): from 14 s (300 k-points, light settings) to 56 s (512 k-points) on 16 vCPUs (AMD EPYC), summing to 3.0 min.", "Our DFT code, r²SCAN single point with band energies (12 atoms, 512 k-points, bands at 224 k-points, spin-polarised): 74 s on 16 vCPUs (AMD EPYC).", "Our DFT code, r²SCAN single point with density of states (12 atoms, 135 k-points, 1,080-point k-mesh for the density of states, spin-polarised): 36 s on 16 vCPUs (AMD EPYC).", "Our DFT code, r²SCAN+SOC single point with density of states (12 atoms, 135 k-points, 1,080-point k-mesh for the density of states): 1.8 min on 16 vCPUs (AMD EPYC).", "Together these used 3.8 vCPU-hours."]}}